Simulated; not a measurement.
{"formula": "CaBPO5", "space_group": "P3_121", "property": "spin–orbit splittings at the band edges", "method": {"name": "r²SCAN with spin–orbit coupling", "program": "dft", "known_error": "In our tests on 11 semiconductors with no atom heavier than tellurium, r²SCAN's split-off energies were typically 5% under the measured ones (in Carrier and Wei, arXiv:cond-mat/0403409), while its gaps are usually too narrow, and its spin splittings have had only one test against measurement (Sakano et al., arXiv:1205.3005)."}, "notes": ["The bands, and so the gap, were made self-consistent with spin–orbit coupling, with no atom moved.", "The remaining notes are on the crystal's structure and ground state.", "The gap in r²SCAN is typically 20 to 30% too narrow, by our tests."], "values": {"r²SCAN_gap_without_the_coupling_eV": 6.22, "r²SCAN_gap_with_the_coupling_eV": 6.22, "valence_top_at": "Γ", "conduction_bottom_at": "Γ", "valence_spin_splitting_meV": 0, "valence_spin_splitting_coefficient_α_eV_Å": "under 0.05", "conduction_spin_splitting_meV": 0, "conduction_spin_splitting_coefficient_α_eV_Å": "under 0.05"}, "structure": {"cell": {"a": 6.623, "c": 6.723}, "sites": [["Ca", "3a", 0.3982, 0, "1/3"], ["B", "3a", 0.8977, 0, "1/3"], ["P", "3b", 0.4186, 0, "5/6"], ["O", "3b", 0.9521, 0, "5/6"], ["O", "6c", 0.1369, 0.6033, 0.3193], ["O", "6c", 0.158, 0.3503, 0.0402]], "relaxed_in": "r²SCAN", "starting_structure": "a calculated one from the Materials Project"}, "ground_state": {"method": "r²SCAN", "program": "dft", "energy_above_hull_meV_per_atom": 0, "magnetic_order": "none"}, "notes_on_the_results": {"notes": ["Without the coupling, neither edge is a threefold level that lies clear of the other bands, so no split-off energy is given.", "Spins at the valence edge: the band's two branches lie within 1 meV of each other. Near Γ they have no splitting that is linear in k, or one with a coefficient under 0.05 eV Å.", "Spins at the conduction edge: the band's two branches lie within 1 meV of each other. Near Γ they have no splitting that is linear in k, or one with a coefficient under 0.05 eV Å."]}, "run_times": {"this_property": ["r²SCAN+SOC single point with band energies (24 atoms, 48 k-points, with a search for the band edges): 2.1 min on 16 vCPUs (AMD EPYC)."]}}